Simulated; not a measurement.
{"formula": "Nd6Mg23C", "space_group": "Fm-3m", "property": "Bader charges", "method": {"name": "r²SCAN, with Bader's analysis of the density", "program": "our DFT code", "known_error": "In our tests on ten compounds of lanthanides with 4f in the core, our DFT code's charge on the lanthanide was 0.03 to 0.08 e higher than VASP's, and no other element's differed by more."}, "notes": ["Sites are numbered by element in the order of the structure's list, and are given only where an element's atoms differ by 0.05 e or more.", "A Bader charge is not an oxidation state: in a salt it's usually smaller, and in an alloy it also counts how the atoms share the space.", "Our own script averages the atoms' charges, and gives any maximum of the density on a bond between two like atoms of a non-metal or metalloid to those atoms.", "Electrons between the atoms, as in an electride, count as an atom's unless the density has a maximum there.", "The remaining notes are on the crystal's structure and ground state.", "Nd is calculated as trivalent, with its 4f electrons held in the core, so their moment and levels are left out. Its PAW file is pslibrary's, regenerated with an added f projector that was set by agreement with VASP."], "values": {"mean_charges_e": {"Nd": 1.13, "Mg": -0.2, "C": -2.13}, "charges_of_unlike_sites_e": {"Mg1": -1.46, "Mg2": -0.09, "Mg3": 0.56, "Mg4": -0.89}, "mean_basin_volumes_Å3": {"Nd": 26.6, "Mg": 24.5, "C": 20.2}}, "structure": {"cell": {"a": 14.382}, "sites": [["Nd", "24e", 0.3168, 0, 0], ["Mg", "4a", 0, 0, 0], ["Mg", "24d", 0, 0.25, 0.25], ["Mg", "32f", 0.1206, 0.1206, 0.1206], ["Mg", "32f", 0.3284, 0.3284, 0.3284], ["C", "4b", 0.5, 0.5, 0.5]], "relaxed_in": "r²SCAN", "starting_structure": "a measured one from the Crystallography Open Database"}, "ground_state": {"method": "r²SCAN", "program": "our DFT code", "energy_above_hull_meV_per_atom": 0, "magnetic_order_without_4f_moments": "none"}, "run_times": {"this_property": ["Our DFT code, r²SCAN single point with Bader charges (30 atoms, 5×5×5 k-mesh): 51 s on 16 vCPUs (AMD EPYC)."]}}